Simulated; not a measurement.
{"formula": "LiSn2BrCl4", "space_group": "C2/m", "property": "band gap", "method": {"name": "HSE06, without phonons or spin–orbit coupling, but for the values that name the coupling", "program": "dft", "known_error": "In our tests on 31 oxides and halides of Zn, Cd, Ga, In, Ge, Sn or Sb, HSE06's gap was nearly always narrower than the measured one, by 0.55 eV on average."}, "notes": ["The change that spin–orbit coupling makes to the gap is from HSE06 made self-consistent with it.", "Coordinates of k are in the reciprocal axes of the conventional cell."], "structure": {"cell": {"a": 12.23, "b": 3.956, "c": 8.868, "beta": 114.95}, "sites": [["Li", "2a", 0, 0, 0], ["Sn", "4i", 0.1904, 0, 0.7324], ["Br", "2d", 0, 0.5, 0.5], ["Cl", "4i", 0.1619, 0, 0.297], ["Cl", "4i", 0.3805, 0, 0.0549]], "relaxed_in": "r²SCAN+rVV10", "starting_structure": "a calculated one from the Alexandria database"}, "values": {"band_gap_eV": 3.42, "gap_type": "direct", "valence_top_at": "zone-boundary point k = (1, 0, 0)", "conduction_bottom_at": "zone-boundary point k = (1, 0, 0)", "least_direct_gap_eV": 3.42, "band_gap_with_spin_orbit_eV": 3.32, "least_direct_gap_with_spin_orbit_eV": 3.32}, "ground_state": {"method": "r²SCAN+rVV10", "program": "dft", "energy_above_hull_meV_per_atom": 35, "band_gap_eV": 2.95, "band_gap_with_spin_orbit_eV": 2.84, "magnetic_order": "none"}, "run_times": {"this_property": ["HSE06 single point with band energies (8 atoms, 54 k-points, bands at 7 k-points): 15 s on 16 vCPUs (Intel Xeon).", "HSE06 single point (8 atoms, 24 k-points): 7 s on 16 vCPUs (Intel Xeon).", "HSE06+SOC single point (8 atoms, 24 k-points): 34 s on 16 vCPUs (Intel Xeon).", "Together these used 15 vCPU-minutes."]}}